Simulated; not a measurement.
{"fragment": "SiCH3", "formula": "SiCH3", "face": "TaSi₂(10-12)", "about": "Part of a network of reactions for the thermal atomic layer deposition of TaSi2 on itself. The slab was cut from the crystal at rev-vdW-DF2's lattice (a = 4.800, c = 6.586 Å), and is 7.6 Å thick, with its lowest 52% of atoms held and Si outermost. In rev-vdW-DF2 it had the lowest surface energy of 24 endings of 6 low-index faces that aren't polar, each in its smallest cell, at chemical potentials midway between those of the film's equilibria with its two neighbouring solids. In rev-vdW-DF2's tests of this slab with Cl, CO and an adatom, a finer k-mesh than the energies' moved an energy of adsorption by up to 0.009 eV (0.6%), a wider cell (where the site was the same) by 0.01 eV (0.7%), and more held layers by 0.06 eV (3.8%), where the percentages are of those energies' mean size.", "method": "Plane-wave PAW DFT. rev-vdW-DF2 made the structures and vibrations, from starts that learned potentials proposed, and r²SCAN+rVV10, optB88-vdW and RPBE are single points on those structures. optB88-vdW is close kin to rev-vdW-DF2, so their agreement shows little, and RPBE has no dispersion, so it binds large fragments too weakly. A star marks what is adsorbed. Each fragment is alone in its cell on a clean face, where a film that grows is crowded and rough. Energies are electronic, with no zero-point energy unless they say so. The slab is Ta27Si60, with its lowest 45 atoms held, in a cell of 1.53 nm² by 25 Å, with a dipole correction. Its k-mesh is 2×2 shifted for structures and 3×3 shifted for energies, which are extrapolated from a Gaussian smearing of 0.2 eV. Each energy had a search for lower electronic states. rev-vdW-DF2's also tested for a magnet, and the other methods have spin only where it found one. Free molecules and solids were relaxed in rev-vdW-DF2 too, in cells and meshes of their own, and each method has one cutoff for them and the slab. Atoms count as bonded within 1.22 times the sum of their covalent radii plus 0.1 Å, and hollows of different stacking aren't told apart. Wavenumbers are with the slab held still, so by the reduced mass the stretch of a bond to one of its atoms is too low, by up to about half where that atom is much the lighter.", "search": "The learned potential PET-MAD relaxed 40 starts, which were made by docking it at random sites. It then tried 16 changes to the lowest. Another learned potential relaxed 96 more starts. DFT relaxed 5 of the proposed structures.", "known_errors": ["Against 9 binding energies of H, O and small molecules on Ru, Rh and Ir, derived from measurements, the mean absolute error was 0.33 eV (29% of the mean size) in rev-vdW-DF2, 0.49 (43%) in r²SCAN+rVV10, 0.33 (29%) in optB88-vdW and 0.29 (25%) in RPBE. In rev-vdW-DF2, all of them were too strong. RPBE's error is mostly that of NH₃ and two alkanes, which it binds too weakly or not at all. In rev-vdW-DF2, 7 differences between them of over 0.2 eV (0.61 on average) were 25% off, and 100% had the right sign. So rev-vdW-DF2 missed our pass mark (0.2 eV and 25%, with differences under 50% off and 85% right in sign). Trends between faces are barely tested. No measured case had a halogen, a precursor or a large ligand, or was on Mo or a compound.", "A random 75 early fragments were searched again, about three times as hard and from another seed. In rev-vdW-DF2 that found a state over 0.1 eV lower (3% of a mean formation energy) in 6 of them, by at most 0.8 eV. The larger ones among them had had about 50 to 65 starts on PET-MAD, where later ones have 112."], "formation_energy_eV": {"reaction": "CH4(g) + SiH4(g) → SiCH3* + 2.5 H2(g)", "rev-vdW-DF2": -0.57, "r²SCAN+rVV10": -0.57, "optB88-vdW": -0.42, "RPBE": -0.04, "range": "0.53 eV, 132% of their mean size (0.15 eV without RPBE)", "signs": "agree"}, "in_rev-vdW-DF2": {"bonded": "Si to 2 Si and 2 Ta", "bonds_to_the_slab_Å": {"Si5–Si(s)": [2.43, 2.44], "Si5–Ta(s)": [2.69, 2.7]}, "own_bonds_Å": {"C1–H2": 1.1, "C1–H3": 1.1, "C1–H4": 1.1, "C1–Si5": 1.89}, "bader_charge_e": -0.11, "bader_charges_e": {"C1": -0.71, "H2": 0.03, "H3": 0.03, "H4": 0.03, "Si5": 0.51}, "work_function_eV": {"clean": 4.94, "with_it": 4.7}, "d_band_centre_of_the_bonded_atoms_when_clean_eV": 0.59, "largest_move_of_a_slab_atom_Å": 0.13, "wavenumbers_cm-1": "64 107 113 178 230 235 682 744 750 1217 1392 1394 2941 3021 3027", "poses_and_their_eV_above_it_on_the_structures_mesh": [["Si to 1 Si and 2 Ta", 0.0], ["Si to 2 Si and 2 Ta", 0.0], ["Si to 2 Si and 2 Ta", 0.06], ["Si to 3 Si and 1 Ta", 0.23]], "structure_Å": "C1 0.00 0.00 2.30; H2 0.12 -1.04 2.64; H3 -1.03 0.32 2.50; H4 0.69 0.64 2.87; Si5 0.36 0.11 0.45; Ta(s) -1.34 -0.38 -1.58; Ta(s) 1.66 -1.55 -1.23; Si(s) -0.46 2.13 -0.62; Si(s) 2.50 0.94 -0.40"}, "run_times": ["a search for a fragment's poses with the learned potential PET-MAD (92 atoms): 152 s on 16 vCPUs (AMD EPYC).", "relaxations with a learned potential, and not DFT (92 atoms): 16 s on one shared H100.", "rev-vdW-DF2 relaxation of a slab, 6 runs (87 to 92 atoms): 36 to 613 s each on 16 vCPUs (AMD EPYC, Intel Xeon).", "rev-vdW-DF2 single point on a slab, with a search for lower electronic states, 4 runs (87 to 92 atoms): 24 to 817 s each on 16 vCPUs (AMD EPYC, Intel Xeon).", "r²SCAN+rVV10 single point on a slab, with a search for lower electronic states, 2 runs (87 to 92 atoms): 135 to 187 s each on 16 vCPUs (AMD EPYC).", "optB88-vdW single point on a slab, with a search for lower electronic states, 2 runs (87 to 92 atoms): 43 to 110 s each on 16 vCPUs (AMD EPYC).", "RPBE single point on a slab, with a search for lower electronic states, 2 runs (87 to 92 atoms): 48 to 169 s each on 16 vCPUs (AMD EPYC, Intel Xeon).", "rev-vdW-DF2 force constants of an adsorbate by finite differences in the DFT code (92 atoms): 1,133 s on 16 vCPUs (Intel Xeon)."]}